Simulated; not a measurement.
{"formula": "ScVO4", "space_group": "Cmcm", "property": "point defect", "of": {"defect": "Sc vacancy"}, "method": {"name": "r²SCAN supercell at one k-point, searched from several starting structures in PBEsol, corrected for its size, and set against HSE06's band edges", "program": "VASP 6.6.1, with our DFT code for the band edges and the permittivity, and pydefect 0.10.1 for the correction", "known_error": "This sort of defect wasn't checked systematically, but donors' levels deeper than 0.1 eV were 0.4 eV from measured ones on average, and anion vacancies' 0.6 eV, and localised holes were up to 0.8 eV too deep; formation energies were 0.5 eV off for Schottky and Frenkel pairs, nearly all in halides, and a like calculation of neutral oxygen vacancies was 0.8 eV off."}, "notes": ["Charges from +3 to −3 were calculated, in a supercell of 72 atoms whose images lie 9.5 Å apart. There, at one mean-value k-point, away from Γ, VASP relaxed 37 defect structures with PBEsol, and then, with r²SCAN, the best at each charge that the defect held. A relaxation stops, often at its first step in the second functional, once it is predicted to gain under 4 meV more in the first or 8 meV in the second, and that gain is counted. One that runs out of steps may have up to 50 meV left. The size correction (after Kumagai and Oba) uses a static permittivity of 12.6 to 14.8 by axis.", "At a charge of −1 or above, the vacancy's holes can bond the anions around it in many ways. So further starting structures brought those anions together, or moved one towards the empty site. The most promising new structures, if any, were also relaxed in r²SCAN, and count where it finds them clearly lower. A still lower one isn't ruled out.", "The remaining notes are on the crystal's structure and ground state.", "In our tests on thirteen oxides of pentavalent V, the gap in r²SCAN was from 13% narrower than the measured one to 30% wider, and more often wider."], "caution": "Some of these results are doubtful; see the notes after them.", "values": {"host_band_gap_eV": 4.63, "stable_charges": [2, 1, -1, -2, -3], "further_charges_may_be_stable": true, "transition_levels": [{"charges": "+2/+1", "above_valence_band_eV": 0.94, "below_conduction_band_eV": 3.69}, {"charges": "+1/-1", "above_valence_band_eV": 1.22, "below_conduction_band_eV": 3.41}, {"charges": "-1/-2", "above_valence_band_eV": 1.56, "below_conduction_band_eV": 3.06}, {"charges": "-2/-3", "above_valence_band_eV": 1.66, "below_conduction_band_eV": 2.97, "kind": "hole localised at the defect"}], "formation_energy_with_fermi_level_at_valence_band_top_eV": {"+2": 4.36, "+1": 5.3, "0": 6.54, "-1": 7.74, "-2": 9.3, "-3": 10.96}, "formation_energy_with_fermi_level_in_mid_gap_eV": 4.02, "growth_for_these_energies": {"favours_the_defect": "most", "chemical_potentials_from_elements_at_0_K_eV": {"Sc": -8.37}, "in_equilibrium_with": ["O₂ gas at 1000 K and 1 bar", "solid ScV₃O₉ from Alexandria"]}, "opposite_growth": {"chemical_potentials_from_elements_at_0_K_eV": {"Sc": -6.14}, "in_equilibrium_with": ["solid Sc₂O₃ from the Materials Project", "solid V₅O₉"], "adds_to_formation_energy_eV": 2.23}, "unpaired_electrons": {"+2": 1, "+1": 0, "-1": 0, "-2": 1, "-3": 0}, "capture_of_a_carrier": {"charge_before": -2, "captures": "electron", "zero_phonon_line_eV": 2.97, "relaxation_energy_eV": 1.08, "mean_phonon_energy_meV": 92, "huang_rhys_factor": 11.8, "classical_barrier_to_nonradiative_capture_eV": 0.82, "emission_peak_if_radiative_eV": 1.89, "emission_width_at_300_K_eV": 0.76}}, "structure": {"cell": {"a": 5.682, "b": 8.43, "c": 6.518}, "sites": [["Sc", "4a", 0, 0, 0], ["V", "4c", 0, 0.3599, 0.25], ["O", "8f", 0, 0.2449, 0.0433], ["O", "8g", 0.24, 0.9752, 0.25]], "relaxed_in": "r²SCAN", "starting_structure": "a calculated one from the Open Quantum Materials Database"}, "ground_state": {"method": "r²SCAN", "program": "our DFT code", "energy_above_hull_meV_per_atom": 13, "magnetic_order": "none"}, "notes_on_the_results": {"notes": ["Aligned by the mean electrostatic potential, HSE06's valence-band top lies 0.66 eV below r²SCAN's, and its conduction-band bottom 0.56 eV above r²SCAN's, whose gap is 3.41 eV with the supercell's settings. Unless it is said below, a deep level stays put while those edges move, so its depth changes by that edge's shift.", "The level (+1/−1) takes more than one electron at once, but there the charge 0 lies 0.02 eV higher, so near that a negative U isn't shown. At the level (−2/−3) the hole is localised on a single O (one with 1 V neighbour). Its energy is taken from the orbital that it empties, in the distorted cell with that orbital filled, since r²SCAN would spread it out, and moves with the valence-band top from r²SCAN to HSE06.", "At a charge of −3, its 6 nearest O (at first 2.08 to 2.14 Å away) move about 0.25 Å outwards. At a charge of −1, one O atom nearby moves 1.3 Å, and then has 1 O at 1.46 Å. At a charge of +1, one O atom nearby moves 2.0 Å, into the empty site, and then has 2 O at 1.45 to 1.49 Å, while 2 other O atoms move 1.0 to 1.5 Å. At a charge of +2, with one unpaired electron and 78% of the atoms' spin on three O, one O atom nearby moves 2.0 Å, into the empty site, and then has 2 O at 1.37 Å, while one other O atom moves 1.5 Å towards the site. At a charge of −2 the defect has the localised hole. 59% of its orbital is on one O, with 12% on one V and 7% on another O nearby. The first O's bond to V, of 1.61 Å, lengthens by 0.13 Å.", "At a charge of −2 the defect can capture an electron from the conduction-band bottom, which frees 2.97 eV. The atoms then move, by 1.6 amu^½ Å in mass-weighted distance, and give 1.08 eV to phonons, so the emission peaks at 1.89 eV. Of that relaxation, 0.35 eV is the correction for the cell's size, mostly for the ions' polarisation beyond it. The motion and its forces are only those within the cell. By the forces that set off that motion, the phonons' mean energy is 92 meV, and so the Huang–Rhys factor is 12. That makes the band 0.74 eV wide at half its height in the cold, and 0.76 eV at 300 K. The two states' parabolas cross 0.82 eV up, which is the classical barrier to capture without light. Any error in HSE06's gap passes into these energies. Stiff modes rule the phonons' mean energy, so the Huang–Rhys factor is a lower bound. The electron is taken from its band's edge, though by this method it first traps itself in this crystal, by 0.39 eV, which would lower the zero-phonon line by as much. In our tests in GaN, this method's emission peaks were 0.15 to 0.9 eV too low.", "These further numbers aren't settled. A state at a charge of +3 isn't counted, since this method can't put a further, loosely held hole on the same footing as the trapped first one. If it is counted, then by r²SCAN's own states, at +3, +2, +1, 0, −1, −2 and −3, without the trapped one, (+3/+2) lies 0.01 eV above the valence-band top.", "With the Fermi level at the valence-band top, V on Sc's site and a distant vacancy of V together cost 5.1 eV less, so there this vacancy may turn into such a pair. By this method a hole also traps itself in the perfect crystal, by 0.45 eV, so no more than the rest of its depth binds it to the defect.", "O₂ is taken as no richer than at 1000 K and 1 bar, and all else is at 0 K. With the Fermi level less than 0.97 eV below the conduction-band bottom its energy is below zero, so it would form until it had pushed the Fermi level back.", "The size correction reaches 1.8 eV, so the energy at a charge of −3 is less sure. The charge −2 is stable by only 0.05 eV, which is within this method's error, so it may not be stable at all. Only the nearest neighbours are listed, so longer bonds may be left out. In such a compound of V, HSE06's gap may be too wide as well as too narrow, and the levels' depths err with it. The edges' error also passes into the formation energies of charged states, and of those with a shallow or localised carrier.", "The remaining notes are on the crystal's structure and ground state.", "The crystal lies 13 meV per atom above another structure of this formula, a measured one (COD 4501809) in space group I4_1/amd."]}, "run_times": {"this_property": ["Our DFT code, r²SCAN single point (12 atoms, 60 k-points): 7 s on 4 vCPUs (AMD EPYC).", "Our DFT code, HSE06 single point with band energies (12 atoms, 45 k-points, bands at 5 k-points): 53 s on 16 vCPUs (AMD EPYC).", "Our DFT code, r²SCAN single point with band energies (12 atoms, 180 k-points, bands at 4 k-points): 8 s on 4 vCPUs (AMD EPYC).", "Our DFT code, r²SCAN DFPT Γ-point phonons, permittivity and Born charges with their ground state (12 atoms, 60 k-points, further k-points of its own for the field's response): 19 s on 16 vCPUs (AMD EPYC).", "pydefect, finite-size charge corrections, 53 runs: 2 to 4 s each on 4 vCPUs, summing to 2.3 min.", "Its runs, timed or not, include those on the perfect crystal, and any on an element, but not those behind its hull of competing phases."]}}